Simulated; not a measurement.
{"film": "amorphous In–Ga–Zn oxide (In:Ga:Zn = 2:3:1)", "defect": "an oxygen vacancy", "method": "Plane-wave PAW DFT in VASP 6.6.1, with the potentials In_d, Ga_d_GW, Zn, O and H, at 450 eV, in a periodic amorphous cell of about 72 metal atoms, made self-consistent at the one k-point (¼, ¼, ¼). Each run begins with a rough one in PBEsol, which in a charged cell gives a BRMIX warning, as it starts from neutral atoms. Every run is a single point at a structure that r²SCAN relaxed in our DFT code, in a cell that a learned potential had quenched. A defect's structure is a minimum from a search about one site. It needn't be the lowest there, nor its charge the stable one. The cell has one defect for about 100 O, and a uniform background cancels any charge. Its O are matched to the perfect film's by the least movement, which also names any vacant site, and a distance from the defect is from the nearest of that site and its H. r²SCAN and LAK are meta-GGAs, and HSE06 is a screened hybrid. A shift is a core electron's binding energy, as XPS sees it, less its element's mean in the perfect cell. An initial-state shift has no hole, and is that of the depth of r²SCAN's 1s level, for the metals too. A shift with the hole comes from the cost in total energy of taking an electron from one atom's O 1s, In 3d, Ga 2p or Zn 2p shell and out of the cell, while the valence electrons relax, without spin, and the atoms and the other core electrons are held. That cost less the 1s level's depth is set against its mean over eight O, or two atoms of that metal, drawn at random from the perfect cell, and the difference is added to the initial-state shift. A defect's cell is aligned with the perfect one on the levels of the half of the atoms that lie furthest from the defect. The atoms described are any hydroxyl's O, the nearest metal to any H on metal and, where electrons are trapped, the nearby metal or pair of metals whose spheres gain most s electrons in r²SCAN. Beside an H, those must also match the metals that hold the electrons in our DFT code. If that leaves no O or no metal, the most changed one is added, which is that within 4 Å whose 1s level the defect moves most, up or down. In, Ga and Zn count as bonded to O within 2.65, 2.35 and 2.5 Å, and to H within 2.45, 2.2 and 2.25, and H to O within 1.3.", "film's_making": "The film is modelled by 8 cubic, periodic and stoichiometric cells of 174 atoms, with no surface and no hydrogen of their own. A learned potential cooled each from a melt, at 10 K/ps from 1,900 to 700 K, at no pressure. r²SCAN relaxed the cells to zero pressure, though a cube keeps a shear stress of about 1 GPa, and aged them: it put a vacancy (neutral, and +2) or a proton at each O, or a hydride beside each metal atom, relaxed, undid that and relaxed again, and kept any form that was over 0.04 eV lower with no O–O or metal–metal bond. A wider search can still find lower ones. A sputtered or ALD film isn't made so, and its structure may differ.", "known_errors": "An initial-state shift can have the wrong sign beside a defect: in our first 450 or so defects, r²SCAN's hole added 0.4 to 1.0 eV at a hydroxyl, and took 0.3 to 1.0 eV from a metal with trapped electrons, 0.2 ± 0.1 from a hydride's metal and 0.1 ± 0.2 from an O beside a vacancy. Beside a charged defect that was alone, with no free carriers, the shifts would be roughly 0.2 eV higher for each positive charge and lower for each negative one, which can be 100% of them, and that isn't added. The few drawn atoms leave the zero of the shifts with a hole unsure by about 0.04 eV, or 8% of a shift of 0.5 eV. In five defects' cells, a cutoff of 600 eV or four k-points moved r²SCAN's shifts by at most 0.01 eV, or 2% of their mean size. Between gases, such shifts were within about 5% of those of PySCF with all electrons, though each metal had only two or three gases. No larger cell was tried, and no second code has repeated a film.", "lab_check": "Against hydroxyls' measured O 1s shifts in eight crystalline hydroxides and oxyhydroxides, r²SCAN's were 14% (0.16 eV) off on average, mostly too small, which passes our bar of 25%. LAK's and HSE06's were 12% off. In amorphous InGaZnO₄, ZnGa₂O₄ and ZnAl₂O₄, seven separations of O 1s from a metal's line, less the same in that metal's own oxide, were 92% (0.23 eV) off in r²SCAN, which misses that bar, though the sources themselves scatter by 0.1 to 0.3 eV. The shifts of metal–metal bonds in GaSe and InSe had the right sign and were 33% too small, but are too few for a test. No shift at a vacancy or a hydride was checked.", "series": "XPS shifts: oxygen vacancies in amorphous In–Ga–Zn oxide (In:Ga:Zn = 2:3:1)", "cell": {"name": "cell 8, site 119, from a later search", "atoms_with_no_defect": "In24 Ga36 Zn12 O102", "side_Å": 12.92, "film's_density_g/cm³": 5.81}, "charge": "+2", "metals_about_the_vacant_site_in_the_perfect_film": "In2GaZn", "atoms_within_4_Å_of_the_defect_or_described_below,_by_their_numbers_in_this_cell,_xyz_in_Å": "the vacant site: 0.00 0.00 0.00; In 3: -0.01 1.43 1.49; O 91: -1.70 0.32 1.32; Ga 31: 0.62 -0.11 -2.16; In 13: -2.06 -1.02 -0.24; O 146: -0.68 -1.35 -1.88; O 120: 1.72 -0.10 1.71; O 129: -0.24 1.59 -1.96; Zn 71: 0.92 -1.98 1.38; O 145: 2.29 0.36 -1.58; O 125: -0.86 -2.57 0.75; O 111: 1.47 2.39 0.39; O 97: 1.55 -2.36 -0.43; In 20: 3.08 0.74 0.33; Ga 24: 0.85 2.93 -1.29; O 163: -2.74 0.08 -2.00; In 8: -0.08 -3.33 -1.36; O 149: 0.09 1.04 3.52; O 89: -1.11 3.30 1.71; O 115: -3.26 2.29 0.15", "atoms": [{"line": "O 1s of atom 120", "is": "the most changed O within 4 Å", "neighbours_(and_how_many_O_each_metal_has)": "Ga at 1.96 Å (5 O), Zn at 2.06 Å (5 O), In at 2.11 Å (5 O), In at 2.32 Å (5 O)", "from_the_defect_Å": 2.42, "in_the_perfect_film": "Ga at 1.84 Å (5 O), Zn at 1.97 Å (4 O), In at 2.06 Å (5 O)", "moved_from_there_Å": 0.48, "initial-state_shift_in_r²SCAN_eV": 0.87, "of_which_the_change_from_the_perfect_film_eV": 0.7, "shift_with_the_hole_eV": {"r²SCAN": 0.55, "LAK": 0.57, "HSE06": 0.59}}, {"line": "Ga 2p of atom 31", "is": "the most changed metal within 4 Å", "neighbours": "O at 1.82, 1.82, 1.82 and 1.91 Å; nearest metal Zn at 3.04 Å", "from_the_defect_Å": 2.25, "in_the_perfect_film": "O at 1.89, 1.90, 1.92, 1.92 and 1.98 Å; nearest metal Ga at 3.09 Å", "moved_from_there_Å": 0.29, "initial-state_shift_in_r²SCAN_eV": 0.12, "of_which_the_change_from_the_perfect_film_eV": 0.41, "shift_with_the_hole_eV": {"r²SCAN": 0.12, "LAK": 0.07, "HSE06": 0.12}}], "other_atoms_within_4_Å": {"columns": "the atom (and its neighbours), its distance from the defect in Å, its initial-state shift in r²SCAN, and the change in that from the perfect film, in eV", "rows": ["In 3 (5 O) 2.07 0.55 0.40", "O 91 (In3) 2.18 0.27 0.18", "In 13 (5 O, was 6 O) 2.31 0.00 0.23", "O 146 (In3Ga) 2.41 0.18 0.43", "O 129 (Ga3) 2.53 0.76 0.54", "Zn 71 (5 O, was 4 O) 2.58 0.14 0.32", "O 145 (InGaZn2) 2.80 0.18 0.29", "O 125 (In3Zn) 2.81 -0.22 0.04", "O 111 (In3Ga) 2.84 1.24 0.25", "O 97 (InGaZn) 2.85 -0.57 -0.12", "In 20 (5 O) 3.19 0.59 0.20", "Ga 24 (4 O) 3.31 0.26 0.01", "O 163 (In2Ga) 3.40 -0.57 0.12", "In 8 (6 O) 3.60 -0.81 0.05", "O 149 (InGa3) 3.67 0.38 -0.11", "O 89 (In3Ga, was In2Ga) 3.88 0.37 0.22", "O 115 (In2Ga, was InGa2) 3.99 -0.16 -0.14"]}, "initial-state_shifts_in_r²SCAN_of_the_cell's_101_O": {"mean_change_from_the_perfect_film_of_the_12_within_4_Å_eV": 0.2, "greatest_eV": {"here": 1.24, "at_the_same_sites_in_the_perfect_film": 0.98}, "number_over_+0.8_eV": {"here": 3, "at_the_same_sites_in_the_perfect_film": 3}}, "rough_addition_to_the_shifts_beside_the_defect_if_it_were_alone,_with_no_background_or_free_carriers,_as_a_point_charge_in_the_film's_calculated_static_permittivity_eV": 0.4, "mean_seconds_for_one_hole_on_16_vCPUs,_with_the_last_two_starting_from_r²SCAN's_orbitals": {"the start in PBEsol": 290, "r²SCAN": 642, "LAK": 692, "HSE06": 3473}, "run_times": ["r²SCAN ground state, with core levels and field gradients, in VASP, 2 runs (173 to 174 atoms): 685 to 778 s each on 16 vCPUs (AMD EPYC, Intel Xeon).", "single points with a core hole in r²SCAN, then LAK, then HSE06, in VASP, 2 runs (173 atoms): 4,884 to 5,313 s each on 16 vCPUs (AMD EPYC).", "LAK ground state, with core levels and field gradients, in VASP (173 atoms): 701 s on 16 vCPUs (Intel Xeon).", "HSE06 ground state, with core levels and field gradients, in VASP (173 atoms): 3,205 s on 16 vCPUs (AMD EPYC)."]}